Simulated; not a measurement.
{"material": "amorphous Ti₃₀Nb₂₆Ta₂₄Hf₂₀ oxide", "nominal_atomic_percent": {"Hf": 6.15, "Nb": 8.0, "O": 69.23, "Ta": 7.38, "Ti": 9.23}, "how_its_cells_were_made": "The learned potential PET-MAD-S 1.6 cooled 6 melts of about 101 atoms (starting temperature 3000 to 4100 K) at 67 to 91 K/ps, with its pressure corrected to DFT's, to 45% of their starting temperature, and then to 300 K in a few ps. VASP, in r²SCAN+rVV10 without spin, then relaxed each glass's atoms and volume at 0 K. Springs kept the hot anions from pairing. So fast a quench leaves more disorder than a real glass has, and the composition may really crystallise or unmix.", "cells": 6, "density": {"method": "The volume that VASP's r²SCAN+rVV10 gave after the learned potential's quench.", "known_error": "It was 4% from the measured density (root mean square) in 45 oxide glasses and dense films.", "g_per_cm3": 5.95}, "thermal_conductivity": {"method": "Calculated by the harmonic theory of Allen and Feldman, in r²SCAN+rVV10 without spin, by our plane-wave PAW DFT code. That relaxed each cell's atoms again at its volume, to 0.003 eV/Å, and found its force constants by perturbation theory, at 500 eV and Γ. They were interpolated to 4×4×4 wavevectors, with the long-ranged forces of the Born charges. A mode's diffusivity sums its couplings to the others by the heat flux, and we gave that sum's delta function a Gaussian's standard deviation of 1.1 meV, which is four spacings of the lower half of the modes. The modes have Bose–Einstein statistics, and the structure is frozen at every temperature. Anharmonicity, the long free paths of sound waves, any electrons' heat and a film's interfaces are left out.", "known_error": "It usually reads low, and it failed its check on films. For about 55 bulk oxide glasses at room temperature, it gave a median 0.8 of the measured value, and 0.65 to 1.1 for eight in ten. About a quarter of those were measured as diffusivities, which we multiplied by our own heat capacities. For 19 oxide and nitride films the median was 0.8 too, but that range was 0.5 to 1.6, and it predicted the changes between one laboratory's films no better than assuming none. In–Zn and In–Ga–Zn oxides read 0.45 to 0.75, and no oxide of Hf or Zr could be checked. Other temperatures are nearly unchecked, and the cold values can be much lower still, as Si₃N₄'s was at 100 K.", "numerical_tests": "In tests on three to fourteen oxide cells each, other k-points, a higher cutoff or HSE06 moved the value at 300 K by under 2%. Twice the atoms moved Al₂O₃'s by 2%, and SiO₂'s by −1 ± 8%. VASP's force constants, with our own sum, agreed within 3% in two cells.", "cautions": ["Some of these results are doubtful; see the notes after them."], "at_300_k_w_per_m_k": 0.79, "its_standard_error_over_the_cells": 0.01, "by_cell_at_300_k_w_per_m_k": {"1": 0.817, "2": 0.795, "3": 0.808, "4": 0.817, "5": 0.757, "6": 0.749}, "thermal_diffusivity_at_300_k_mm2_per_s": 0.341, "by_temperature_w_per_m_k": {"100 K": 0.385, "150 K": 0.537, "200 K": 0.648, "250 K": 0.73, "300 K": 0.79, "400 K": 0.869, "500 K": 0.914, "600 K": 0.943}, "notes_on_the_results": {"cautions": ["In cell 5, some interpolated modes away from Γ are imaginary, and are left out.", "In cell 5, halving or doubling the Gaussian changes the value at 100 K by 10%."]}}, "minimum_thermal_conductivity": {"method": "Cahill and Pohl's formula, for comparison, with the speeds of sound from Voigt's averages of VASP's r²SCAN+rVV10 elastic constants. For those a learned potential proposed how the ions follow a strain.", "known_error": "For about 75 oxides and nitrides, the value at 300 K was a median 1.0 times the measured one, and 0.7 to 1.6 for eight in ten. Such cells' Young's moduli average about a fifth under the measured ones, so the speeds are probably a tenth low.", "longitudinal_and_transverse_speeds_km_per_s": [4.71, 2.52], "at_300_k_w_per_m_k": 0.88, "at_high_temperature_w_per_m_k": 0.97}, "thermodynamics": {"method": "Our harmonic sums over the same r²SCAN+rVV10 modes of our DFT code, at constant volume.", "known_error": "They weren't checked against measurements. They leave out anharmonicity, expansion, the glass transition and the configurational entropy.", "heat_capacity_j_per_g_k": {"100 K": 0.159, "150 K": 0.241, "200 K": 0.305, "250 K": 0.353, "300 K": 0.389, "400 K": 0.437, "500 K": 0.465, "600 K": 0.482}, "vibrational_entropy_at_300_k_j_per_k_and_mole_of_atoms": 19.3, "zero_point_energy_mev_per_atom": 72.0}, "vibrations": {"method": "Our sums over the same harmonic r²SCAN+rVV10 modes and Allen–Feldman diffusivities of our DFT code, with the cells pooled. A participation ratio is 1 where all atoms share a mode's energy equally.", "known_error": "They weren't checked against measurements. In four cells of various glasses, VASP's wavenumbers agreed within about 5 cm⁻¹ (root mean square). So small a cell describes the lowest band poorly, and overstates a localised mode's participation ratio.", "columns": ["per cent of the modes", "their mean diffusivity in mm²/s", "per cent of the conductivity at 300 K", "their mean participation ratio at Γ", "per cent of the infrared intensity at Γ, by the Born charges of every cell"], "by_wavenumber_per_cm": {"0 to 100": [9.0, 0.56, 19.8, 0.24, 0.7], "100 to 200": [17.0, 0.37, 23.9, 0.36, 4.8], "200 to 300": [17.2, 0.339, 20.6, 0.44, 13.3], "300 to 400": [14.3, 0.298, 13.5, 0.39, 15.5], "400 to 500": [12.7, 0.237, 8.3, 0.31, 17.1], "500 to 600": [9.6, 0.253, 5.6, 0.25, 19.0], "600 to 700": [8.6, 0.26, 4.2, 0.24, 18.3], "700 to 800": [4.2, 0.308, 1.9, 0.23, 6.1], "800 to 900": [4.7, 0.327, 1.8, 0.22, 3.4], "900 to 1000": [2.7, 0.182, 0.5, 0.12, 1.7], "1000 to 1100": [0.1, 0.014, 0.0, 0.05, 0.0]}}, "dielectric_response": {"method": "Perturbation theory in r²SCAN+rVV10 by our DFT code, on a shifted 2×2×2 mesh, with the ions' part from the harmonic modes at Γ. One soft mode can dominate that part in a cell, so these are medians over every cell.", "known_error": "These weren't themselves checked against measurements. In 356 oxide cells both constants were a median 2% above those of a method in VASP, whose static constant erred by about 25% against measured oxides. That one was 1.6 to 1.8 times too high for five of nine films with much La or Zr, and only 0.4 to 0.6 of the four highest measured constants, those of Nb₂O₅, SrTa₂O₆, LaLuO₃ and a bismuth borate.", "electronic_dielectric_constant": 4.65, "static_dielectric_constant": 21.8, "mean_born_charges_e": {"Hf": 5.48, "Nb": 6.15, "O": -2.54, "Ta": 6.36, "Ti": 4.99}}, "run_times": ["r²SCAN+rVV10 relaxation, perturbation theory with a field and Allen–Feldman sums in our DFT code, 6 runs (100 to 104 atoms): 579 to 759 s each on 16 vCPUs (AMD EPYC)."]}